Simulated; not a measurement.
{"series": "Capture at the levels of v_Hf–v_O in monoclinic HfO₂", "what_changes": "the charge", "about": "These values are gathered from the members' own records, and the series may have further members that aren't given here. A pair of members is compared in the methods that have both. The methods disagree on it if two put it in opposite orders, each by more than any stated margin, and it's otherwise too close to tell if one is within that margin. Signs are counted likewise. A percentage is null where the mean size is within the margin. Agreement between methods doesn't show that they're right.", "quantities": [{"quantity": "the level above the valence band, in eV", "methods_and_checks": ["DFT, in supercells of 120 to 224 sites, with the screened hybrid HSE06, r²SCAN with 1/ε∞ of exact exchange (DD-r²SCAN), the middle-range hybrid HISS and plain r²SCAN. Each has its own band edges and its own curves, along the line between the two charges' minima. A small v is a vacancy. HSE06's levels passed their lab check, missing 55 measured ones, mostly in Si, Ge and GaN, by 0.13 eV on average (10% of the gap), while HISS's and r²SCAN's failed it. HSE06's differences within a host missed by 0.14 eV, nearly their own mean size, its only three in oxides were about 0.4 eV too shallow, and no gate oxide or silicon nitride was checked."], "members": [{"member": "(+2/+1)", "note": "It lies on site 2 of O's 2 kinds (3 Hf at a mean 2.08 Å in the crystal). It's outside the gap in r²SCAN.", "HSE06": 0.65, "DD-r²SCAN": 1.1, "HISS": 1.12, "r²SCAN": -0.01}, {"member": "(+1/0)", "note": "It lies on site 2 of O's 2 kinds (3 Hf at a mean 2.08 Å in the crystal). Its own record has further notes.", "DD-r²SCAN": 1.83, "HISS": 1.95, "r²SCAN": 0.61}, {"member": "(0/-1)", "note": "It lies on site 2 of O's 2 kinds (3 Hf at a mean 2.08 Å in the crystal). -1 is never the stable charge. Its own record has further notes.", "HISS": 2.32}, {"member": "(-1/-2)", "note": "It lies on site 2 of O's 2 kinds (3 Hf at a mean 2.08 Å in the crystal). -1 is never the stable charge. Its own record has further notes.", "HSE06": 1.49, "DD-r²SCAN": 2.01, "HISS": 2.12, "r²SCAN": 0.74}]}, {"quantity": "the mean of the two charges' relaxation energies, in eV", "methods_and_checks": ["DFT, in supercells of 120 to 224 sites, with the screened hybrid HSE06, r²SCAN with 1/ε∞ of exact exchange (DD-r²SCAN), the middle-range hybrid HISS and plain r²SCAN. Each has its own band edges and its own curves, along the line between the two charges' minima. A small v is a vacancy. These missed their lab check: 20 in HSE06, mostly in GaN, were too large by 0.17 eV on average (53% of their mean), as an offset and not a factor, though changes within a host were good to 28%."], "members": [{"member": "(+2/+1)", "note": "It lies on site 2 of O's 2 kinds (3 Hf at a mean 2.08 Å in the crystal). HSE06's, DD-r²SCAN's and r²SCAN's rest on an extended curve.", "HSE06": 1.35, "DD-r²SCAN": 1.41, "HISS": 1.49, "r²SCAN": 1.11}, {"member": "(+1/0)", "note": "It lies on site 2 of O's 2 kinds (3 Hf at a mean 2.08 Å in the crystal). Its own record has further notes. r²SCAN's rests on an extended curve.", "HSE06": 1.58, "DD-r²SCAN": 1.65, "HISS": 1.75, "r²SCAN": 1.36}, {"member": "(0/-1)", "note": "It lies on site 2 of O's 2 kinds (3 Hf at a mean 2.08 Å in the crystal). -1 is never the stable charge. Its own record has further notes. HSE06's rests on an extended curve.", "HSE06": 3.42, "DD-r²SCAN": 3.62, "HISS": 4.02}, {"member": "(-1/-2)", "note": "It lies on site 2 of O's 2 kinds (3 Hf at a mean 2.08 Å in the crystal). -1 is never the stable charge. Its own record has further notes. r²SCAN's rests on an extended curve.", "HSE06": 1.46, "DD-r²SCAN": 1.59, "HISS": 1.72, "r²SCAN": 1.26}], "agreement": {"margin": 0.03, "all methods": {"on_each_member's_sign": {"agree": 4, "disagree": 0}, "on_each_pair's_order": {"agree": 5, "disagree": 0}}, "DD-r²SCAN against HSE06": {"on_each_member's_sign": {"agree": 4, "disagree": 0}, "on_each_pair's_order": {"agree": 6, "disagree": 0}, "mean_difference": 0.115, "mean_absolute_difference_as_percent_of_the_mean_size": 5.9, "mean_absolute_difference_in_changes_between_members_as_percent_of_their_mean_size": 7.6}, "HISS against HSE06": {"on_each_member's_sign": {"agree": 4, "disagree": 0}, "on_each_pair's_order": {"agree": 5, "disagree": 0}, "mean_difference": 0.292, "mean_absolute_difference_as_percent_of_the_mean_size": 15.0, "mean_absolute_difference_in_changes_between_members_as_percent_of_their_mean_size": 23.2}, "r²SCAN against HSE06": {"on_each_member's_sign": {"agree": 3, "disagree": 0}, "on_each_pair's_order": {"agree": 3, "disagree": 0}, "mean_difference": -0.22, "mean_absolute_difference_as_percent_of_the_mean_size": 15.0, "mean_absolute_difference_in_changes_between_members_as_percent_of_their_mean_size": 17.4}}}, {"quantity": "the classical barrier to capturing an electron, in eV, where the level is in the gap and the curves give one under 2.5", "methods_and_checks": ["DFT, in supercells of 120 to 224 sites, with the screened hybrid HSE06, r²SCAN with 1/ε∞ of exact exchange (DD-r²SCAN), the middle-range hybrid HISS and plain r²SCAN. Each has its own band edges and its own curves, along the line between the two charges' minima. A small v is a vacancy. These missed their lab check: half of 16 in HSE06 were 0.12 to 2.3 eV where the measured activation energy is under 0.09, so a high one doesn't show that the real capture is slow."], "members": [{"member": "(+2/+1)", "note": "It lies on site 2 of O's 2 kinds (3 Hf at a mean 2.08 Å in the crystal). HSE06's and HISS's rest on an extended curve."}, {"member": "(+1/0)", "note": "It lies on site 2 of O's 2 kinds (3 Hf at a mean 2.08 Å in the crystal). Its own record has further notes. HSE06's is not found, as too few points count."}, {"member": "(0/-1)", "note": "It lies on site 2 of O's 2 kinds (3 Hf at a mean 2.08 Å in the crystal). -1 is never the stable charge. Its own record has further notes. HSE06's, DD-r²SCAN's and HISS's rest on an extended curve.", "HSE06": 0.01, "DD-r²SCAN": 0.0, "HISS": 0.03}, {"member": "(-1/-2)", "note": "It lies on site 2 of O's 2 kinds (3 Hf at a mean 2.08 Å in the crystal). -1 is never the stable charge. Its own record has further notes."}]}, {"quantity": "the classical barrier to capturing a hole, in eV, where the level is in the gap and the curves give one under 2.5", "methods_and_checks": ["DFT, in supercells of 120 to 224 sites, with the screened hybrid HSE06, r²SCAN with 1/ε∞ of exact exchange (DD-r²SCAN), the middle-range hybrid HISS and plain r²SCAN. Each has its own band edges and its own curves, along the line between the two charges' minima. A small v is a vacancy. These missed their lab check: half of 16 in HSE06 were 0.12 to 2.3 eV where the measured activation energy is under 0.09, so a high one doesn't show that the real capture is slow."], "members": [{"member": "(+2/+1)", "note": "It lies on site 2 of O's 2 kinds (3 Hf at a mean 2.08 Å in the crystal). HSE06's and DD-r²SCAN's rest on an extended curve.", "HSE06": 0.07, "DD-r²SCAN": 0.01, "HISS": 0.02}, {"member": "(+1/0)", "note": "It lies on site 2 of O's 2 kinds (3 Hf at a mean 2.08 Å in the crystal). Its own record has further notes. HSE06's, DD-r²SCAN's, HISS's and r²SCAN's rest on an extended curve.", "HSE06": 0.0, "DD-r²SCAN": 0.01, "HISS": 0.01}, {"member": "(0/-1)", "note": "It lies on site 2 of O's 2 kinds (3 Hf at a mean 2.08 Å in the crystal). -1 is never the stable charge. Its own record has further notes."}, {"member": "(-1/-2)", "note": "It lies on site 2 of O's 2 kinds (3 Hf at a mean 2.08 Å in the crystal). -1 is never the stable charge. Its own record has further notes. HSE06's, DD-r²SCAN's, HISS's and r²SCAN's rest on an extended curve.", "HSE06": 0.0, "DD-r²SCAN": 0.04, "HISS": 0.05, "r²SCAN": 0.03}]}]}